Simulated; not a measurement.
{"material": "amorphous SiO₂/largely crystalline HfO₂ with an oxide layer of 50% Ba and 50% Ga", "family": "dipole layers between amorphous silica and largely crystalline hafnia", "design": {"dopant": "Ga", "codopant": "Ba", "share": 50}, "added_cations_1e14_per_cm2": {"Ba": 3.63, "Ga": 3.63}, "method": "Learned potentials made this structure. NEP89 quenched the two films, and PET-MAD relaxed them, and then, with every mass set to 25 u, melted the middle of the stack at 5000 K, held it at 3200 K for 4.5 ps, cooled it to 1400 K in 9 ps and then to 100 K, and relaxed it. r²SCAN at 500 eV (PAW, Γ point, dipole correction) then relaxed it for up to 12 steps, towards 0.12 eV/Å. Atoms tagged 0 stayed where the potentials put them, and those tagged 2 moved as one body. The undoped stacks' and crystalline oxides' values were calculated beforehand in the DFT code, with the same PAW files. A threshold shift is the vacuum step of a blank, which is the same stack with a layer of HfO₂, less this stack's.", "check_against_measurements": "This method missed its check: for six elements, differences between mean shifts were 0.32 V off, where 0.25 was allowed and predicting no change gives 0.44. That supports a large change's direction, and not its size. The other quantities are unchecked. No measured shift was compared for Ba. No measured shift was compared for Ga.", "limits": "There is no silicon channel, gate metal or fixed charge, and the layer was put at the interface by hand. The potentials have no explicit long-range electrostatics. PET-MAD's energies favour large dipoles more than r²SCAN's do, so it probably exaggerates differences between layers. The slab's free faces can set its gap. The melt's height is fixed by an assumed volume for each oxide, which the added thickness mostly repeats.", "note": "This is one small glass. Its step scatters from glass to glass by 0.6 to 1.2 V, depending on the layer, so only the mean of many is a prediction. A state's shares are as the DFT code divides it among the atoms, and another division would give other shares.", "zero_of_the_shifts": "The blank only adds HfO₂ to HfO₂, which should shift nothing, yet its vacuum step lies 0.26 ± 0.05 V from that of the stack with no layer, for an unknown cause. So the zero of these shifts is unsure by about that much, and those from the blank were mostly more negative than the measured ones.", "threshold_shift_of_all_cells_V": {"mean": -0.695, "standard_error": 0.082, "cells": 128, "mean_from_the_stack_with_no_layer": -0.43}, "r2SCAN": {"vacuum_step_hafnia_less_silica_eV": -0.298, "slab_gap_eV": 3.887, "highest_filled_state_shares": {"Si": 0.0, "O": 0.96, "Hf": 0.04, "Ga": 0.0, "Ba": 0.0}, "lowest_empty_state_shares": {"Si": 0.01, "O": 0.48, "Hf": 0.45, "Ga": 0.05, "Ba": 0.01}, "threshold_shift_V": -0.943, "largest_force_left_eV_per_angstrom": 0.101, "dopants": {"Ba": {"effective_coordination_number": 5.39, "oxygen_bond_angstrom": 2.691, "share_of_its_oxygens_on_Si": 0.81, "share_of_its_oxygens_on_Hf": 0.29}, "Ga": {"effective_coordination_number": 4.16, "oxygen_bond_angstrom": 1.876, "share_of_its_oxygens_on_Si": 0.5, "share_of_its_oxygens_on_Hf": 0.44}}, "Si_O_Si_bridges": 40, "oxygens_on_one_Si": 16, "O_O_bonds": 0}, "structure_from_the_learned_potentials": {"cell_angstrom": [10.5, 10.5, 29.0], "elements": "Si Si O O O O Si Si O Si Si Si O O Si O O O O O Si Si Si O Si Si O O Si Si O Si O O O O O Si Si O O O O O O O O O O O Si O Si O O O Si O O O Si O O O O O O O O Si Si O O O O O Hf Hf Hf O O O Hf O O O O O Hf O Hf O Hf O O O O Hf O O Hf O Hf Hf Hf O O Hf Hf O Hf O O O O O Hf O O O O O Hf Hf Hf O Hf O Hf O O O O O O Hf O O O O O Hf O Hf Ga Ga O Ba O O O Ga Ba O O O Ba O Ga O O Ba", "tags": "111011101000100000101010100111110001000011100110010010100101111001100101112111111212122221212121122212221112112222121112212121122211112222221121111111111111111111", "positions_angstrom": [[1.848, 0.375, 12.251], [8.073, 1.092, 9.064], [1.767, 5.684, 9.452], [2.651, 1.291, 7.123], [2.18, 7.049, 12.385], [9.288, 9.333, 11.732], [3.749, 7.457, 12.144], [8.625, 1.405, 6.014], [8.111, 7.155, 12.511], [2.862, 2.906, 7.054], [1.826, 6.92, 8.407], [10.411, 3.842, 5.964], [6.562, 4.974, 15.546], [6.499, 3.457, 7.287], [7.624, 4.631, 7.331], [4.256, 3.054, 6.132], [7.015, 5.874, 6.507], [8.949, 10.359, 5.591], [6.619, 9.314, 12.27], [7.37, 8.236, 5.466], [9.499, 0.432, 11.518], [3.783, 0.12, 7.161], [2.809, 4.484, 9.778], [3.461, 9.398, 6.13], [7.845, 8.485, 11.676], [7.291, 8.768, 8.672], [8.755, 1.414, 7.657], [9.713, 4.687, 13.49], [2.853, 3.242, 12.43], [7.779, 3.902, 10.204], [2.293, 4.006, 13.658], [5.099, 4.889, 11.467], [2.096, 7.242, 5.26], [6.136, 8.044, 7.782], [7.091, 1.838, 5.528], [7.288, 3.226, 13.672], [9.135, 4.276, 6.877], [0.604, 6.722, 5.748], [6.324, 7.329, 6.318], [3.176, 3.6, 8.512], [2.884, 1.596, 12.66], [0.45, 1.056, 11.856], [7.305, 2.38, 9.718], [7.843, 4.937, 8.895], [9.776, 2.42, 5.382], [7.61, 8.066, 10.078], [1.707, 8.305, 9.256], [1.421, 3.504, 6.547], [3.222, 7.095, 7.583], [9.076, 3.804, 11.129], [3.409, 7.758, 6.105], [8.639, 8.682, 7.713], [10.212, 5.369, 14.818], [4.869, 7.239, 5.596], [3.95, 8.15, 10.669], [10.0, 7.893, 5.483], [8.78, 8.806, 6.064], [2.493, 10.268, 10.887], [7.026, 10.352, 8.92], [6.594, 4.537, 11.115], [6.774, 3.382, 15.17], [4.88, 6.254, 12.328], [2.165, 3.629, 10.983], [5.224, 0.85, 6.936], [3.758, 9.966, 8.622], [4.474, 3.566, 12.196], [4.209, 5.176, 10.153], [0.204, 5.249, 5.127], [0.657, 6.54, 7.365], [2.995, 9.178, 9.829], [5.748, 2.313, 6.415], [9.338, 0.656, 9.929], [3.757, 0.222, 16.086], [1.558, 9.835, 13.409], [7.915, 2.52, 23.867], [9.974, 2.082, 14.527], [10.26, 7.886, 16.376], [5.489, 4.318, 19.766], [4.95, 7.53, 19.494], [3.914, 5.603, 19.539], [2.924, 0.495, 18.899], [2.665, 6.024, 23.861], [1.208, 7.794, 19.416], [10.357, 2.522, 23.81], [9.868, 2.514, 18.019], [7.917, 6.018, 23.862], [2.659, 9.523, 23.865], [10.311, 7.775, 21.853], [9.062, 7.772, 23.44], [8.488, 4.623, 18.415], [6.475, 9.519, 22.34], [7.833, 2.636, 16.229], [9.063, 0.769, 23.442], [1.847, 8.381, 15.777], [7.588, 4.266, 22.051], [0.284, 6.613, 17.945], [8.395, 0.55, 17.88], [3.809, 0.771, 23.44], [5.061, 0.77, 21.855], [7.59, 0.767, 22.054], [9.763, 1.243, 16.214], [5.062, 7.769, 21.853], [3.809, 7.772, 23.437], [3.811, 4.272, 23.442], [7.678, 2.533, 18.282], [5.476, 9.498, 19.827], [9.134, 5.748, 16.056], [1.226, 6.024, 22.334], [0.921, 0.886, 19.18], [6.348, 6.111, 20.21], [6.475, 6.018, 22.339], [7.589, 7.771, 22.052], [5.061, 4.27, 21.857], [10.312, 0.771, 21.854], [3.034, 8.18, 18.657], [10.358, 6.024, 23.807], [2.409, 4.243, 19.81], [8.226, 7.812, 17.064], [1.32, 5.941, 20.242], [2.339, 7.775, 22.046], [2.34, 0.774, 22.049], [1.751, 4.063, 18.019], [6.474, 2.517, 22.34], [10.376, 4.605, 17.61], [1.223, 9.524, 22.335], [1.021, 9.648, 20.248], [4.79, 0.928, 19.67], [10.353, 9.524, 23.81], [1.226, 2.523, 22.337], [2.664, 2.523, 23.866], [6.538, 9.986, 15.7], [0.265, 6.899, 14.549], [6.176, 4.072, 17.94], [5.773, 7.066, 17.772], [5.1, 9.519, 23.808], [9.062, 4.268, 23.438], [5.106, 2.519, 23.814], [5.108, 6.023, 23.813], [7.91, 9.52, 23.873], [2.34, 4.273, 22.051], [3.968, 2.905, 19.755], [7.26, 5.804, 17.258], [10.312, 4.269, 21.852], [2.499, 9.691, 17.141], [5.454, 0.829, 16.244], [2.053, 8.175, 13.945], [1.15, 0.881, 17.043], [2.751, 2.914, 15.81], [3.958, 8.35, 13.491], [5.819, 1.316, 17.986], [8.444, 1.315, 12.335], [9.048, 2.968, 13.065], [6.343, 7.618, 14.306], [1.288, 2.5, 20.209], [6.564, 2.48, 20.132], [5.419, 2.432, 15.267], [10.256, 6.204, 11.492], [0.572, 9.075, 17.91], [7.849, 9.595, 16.891], [0.626, 4.424, 15.764], [9.484, 9.745, 15.798], [5.878, 1.149, 12.587]]}, "structure_after_r2SCAN": {"cell_angstrom": [10.5, 10.5, 29.0], "elements": "Si Si O O O O Si Si O Si Si Si O O Si O O O O O Si Si Si O Si Si O O Si Si O Si O O O O O Si Si O O O O O O O O O O O Si O Si O O O Si O O O Si O O O O O O O O Si Si O O O O O Hf Hf Hf O O O Hf O O O O O Hf O Hf O Hf O O O O Hf O O Hf O Hf Hf Hf O O Hf Hf O Hf O O O O O Hf O O O O O Hf Hf Hf O Hf O Hf O O O O O O Hf O O O O O Hf O Hf Ga Ga O Ba O O O Ga Ba O O O Ba O Ga O O Ba", "tags": "111011101000100000101010100111110001000011100110010010100101111001100101112111111212122221212121122212221112112222121112212121122211112222221121111111111111111111", "positions_angstrom": [[1.866, 0.438, 12.24], [8.064, 1.109, 9.073], [1.784, 5.684, 9.449], [2.651, 1.291, 7.123], [2.233, 7.128, 12.465], [9.289, 9.42, 11.767], [3.792, 7.535, 12.195], [8.625, 1.405, 6.014], [8.139, 7.23, 12.534], [2.862, 2.906, 7.054], [1.826, 6.92, 8.407], [10.411, 3.842, 5.964], [6.611, 5.148, 15.63], [6.499, 3.457, 7.287], [7.624, 4.631, 7.331], [4.256, 3.054, 6.132], [7.015, 5.874, 6.507], [8.949, 10.359, 5.591], [6.639, 9.39, 12.272], [7.37, 8.236, 5.466], [9.496, 0.521, 11.556], [3.783, 0.12, 7.161], [2.834, 4.492, 9.784], [3.461, 9.398, 6.13], [7.862, 8.552, 11.685], [7.291, 8.768, 8.672], [8.755, 1.414, 7.657], [9.711, 4.8, 13.596], [2.871, 3.284, 12.462], [7.792, 3.933, 10.226], [2.268, 4.029, 13.683], [5.115, 4.943, 11.497], [2.096, 7.242, 5.26], [6.136, 8.044, 7.782], [7.091, 1.838, 5.528], [7.313, 3.341, 13.768], [9.135, 4.276, 6.877], [0.604, 6.722, 5.748], [6.324, 7.329, 6.318], [3.176, 3.6, 8.512], [2.926, 1.639, 12.638], [0.462, 1.12, 11.873], [7.321, 2.415, 9.722], [7.843, 4.937, 8.895], [9.776, 2.42, 5.382], [7.627, 8.099, 10.092], [1.717, 8.302, 9.264], [1.421, 3.504, 6.547], [3.222, 7.095, 7.583], [9.085, 3.883, 11.165], [3.409, 7.758, 6.105], [8.639, 8.682, 7.713], [10.234, 5.49, 14.917], [4.869, 7.239, 5.596], [3.961, 8.217, 10.709], [10.0, 7.893, 5.483], [8.78, 8.806, 6.064], [2.454, 10.318, 10.856], [7.026, 10.352, 8.92], [6.6, 4.564, 11.129], [6.823, 3.556, 15.273], [4.917, 6.323, 12.341], [2.201, 3.657, 11.004], [5.224, 0.85, 6.936], [3.758, 9.966, 8.622], [4.489, 3.642, 12.262], [4.227, 5.191, 10.169], [0.204, 5.249, 5.127], [0.657, 6.54, 7.365], [2.988, 9.204, 9.842], [5.748, 2.313, 6.415], [9.321, 0.707, 9.96], [3.811, 0.396, 16.19], [1.615, 9.904, 13.407], [7.984, 2.788, 23.963], [9.986, 2.179, 14.579], [10.325, 8.059, 16.454], [5.562, 4.564, 19.871], [5.008, 7.762, 19.559], [3.987, 5.851, 19.613], [2.974, 0.753, 18.968], [2.734, 6.292, 23.956], [1.212, 8.039, 19.519], [10.425, 2.79, 23.906], [9.94, 2.67, 18.162], [7.986, 6.286, 23.958], [2.727, 9.791, 23.96], [10.379, 8.043, 21.949], [9.13, 8.04, 23.535], [8.553, 4.812, 18.52], [6.543, 9.787, 22.435], [7.906, 2.862, 16.336], [9.131, 1.037, 23.538], [1.906, 8.574, 15.847], [7.656, 4.534, 22.146], [0.341, 6.796, 18.022], [8.414, 0.743, 17.922], [3.877, 1.039, 23.536], [5.13, 1.038, 21.951], [7.659, 1.035, 22.15], [9.807, 1.416, 16.307], [5.13, 8.037, 21.949], [3.878, 8.04, 23.533], [3.88, 4.54, 23.537], [7.735, 2.736, 18.396], [5.495, 9.742, 19.903], [9.169, 5.91, 16.146], [1.294, 6.292, 22.43], [0.973, 1.171, 19.275], [6.415, 6.367, 20.295], [6.544, 6.286, 22.434], [7.658, 8.039, 22.148], [5.13, 4.538, 21.952], [10.381, 1.039, 21.95], [3.06, 8.412, 18.764], [10.426, 6.292, 23.903], [2.484, 4.505, 19.908], [8.291, 7.988, 17.152], [1.392, 6.195, 20.336], [2.408, 8.043, 22.141], [2.409, 1.042, 22.144], [1.818, 4.27, 18.122], [6.543, 2.785, 22.436], [10.439, 4.796, 17.721], [1.291, 9.792, 22.43], [1.065, 9.914, 20.32], [4.822, 1.174, 19.772], [10.422, 9.792, 23.905], [1.294, 2.791, 22.432], [2.732, 2.791, 23.961], [6.577, 10.164, 15.774], [0.339, 7.004, 14.65], [6.241, 4.287, 18.046], [5.83, 7.283, 17.844], [5.168, 9.787, 23.903], [9.131, 4.536, 23.533], [5.174, 2.787, 23.909], [5.176, 6.291, 23.909], [7.979, 9.788, 23.968], [2.408, 4.541, 22.146], [4.036, 3.155, 19.879], [7.32, 5.99, 17.354], [10.38, 4.537, 21.947], [2.525, 9.893, 17.246], [5.506, 1.001, 16.374], [2.12, 8.279, 14.025], [1.193, 1.074, 17.118], [2.804, 3.092, 15.918], [4.027, 8.432, 13.538], [5.86, 1.546, 18.094], [8.456, 1.42, 12.378], [9.062, 3.064, 13.151], [6.408, 7.737, 14.362], [1.354, 2.766, 20.313], [6.638, 2.728, 20.234], [5.472, 2.606, 15.398], [10.313, 6.259, 11.585], [0.607, 9.254, 17.973], [7.904, 9.764, 16.953], [0.63, 4.524, 15.862], [9.534, 9.92, 15.874], [5.903, 1.216, 12.785]]}, "run_times": ["melt and quench of 2 cells with the learned potential PET-MAD, 64 runs (162 atoms): 2,363 to 5,085 s each on 4 vCPUs (AMD EPYC, Intel Xeon).", "r²SCAN relaxation, 128 runs (162 atoms): 105 to 721 s each on 16 vCPUs (AMD EPYC, Intel Xeon).", "HSE06 single point, 4 runs (162 atoms): 420 to 1,134 s each on 16 vCPUs (AMD EPYC, Intel Xeon)."]}